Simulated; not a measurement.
{"defect": "interstitial H", "place": "3.8 Å into the amorphous Al₂O₃ from interface 1, monolayer WSe₂ under amorphous Al₂O₃", "stack": "amorphous Al₂O₃ on monolayer WSe₂", "series": ["interstitial H in a stack of amorphous Al₂O₃ on monolayer WSe₂, by its depth at interface 1, monolayer WSe₂ under amorphous Al₂O₃"], "model": "The clean cell has 220 atoms and is 13.2 × 11.4 Å in the plane. It repeats 6 Å of monolayer WSe₂ and 13 Å of amorphous Al₂O₃, with no vacuum. The periodic stack alternates unstrained monolayer WSe₂ with amorphous Al₂O₃, whose outermost O atoms are 11 Å apart, across van der Waals gaps. The oxide's faces have 2.7 H atoms per nm², in six hydroxyl groups and one water molecule that is bound to Al. The oxide was melted and quenched alone, between flat walls, on the learned potential NEP89, and then annealed on the learned potential PET-MAD, while a restraint kept the film from polarising along the normal. This one was chosen from 8 that r²SCAN+rVV10 relaxed, by their energies, gaps, built-in fields and odd coordinations. r²SCAN+rVV10 aged it by keeping whichever of 126 local disturbances lowered it, and relaxed its atoms and its period. It is one model of many possible local structures.", "method": "Plane-wave PAW DFT in our DFT code, with waves that fade out about a cutoff of 510 eV and end at 561, the one k-point (¼, ¼, ¼) and 0.01 eV of Gaussian smearing. The meta-GGA r²SCAN and the screened hybrid HSE06 each relaxed all the atoms, at a fixed lattice. In this stack r²SCAN has rVV10 and HSE06 has D3(BJ), and the others have no dispersion. In the model that corrects for periodic images, the sheet has its bulk crystal's permittivities over one layer's spacing, and a further 0.6 Å of vacuum, with smoothed edges, parts it from the insulator on each side. That width was fitted to the far atoms' potentials in 58 charged states of such stacks with glasses, and in five with h-BN. The learned potential PET-MAD, which knows no charge, relaxed 100 starts near this site and proposed 28 forms. Rough neutral single points, and then the relaxed states' orbitals, suggested which charges could be stable with the Fermi level between about -1.6 and 3.1 eV on HSE06's scale below. No charge past ±4 was tried, nor past ±2 in a cell that differs from the clean one only by an O atom or an added H. r²SCAN relaxed the likeliest forms, and some that were built by rule, with the charge +1, 0 or −1. In each charge that it held, it also relaxed any new form among the lowest two that another learned potential found from those forms and 32 or more distortions. That search had two rounds, whose starts and forms are counted together, repeats included. The second had more and other distortions, and handed up to twice as many forms to r²SCAN. HSE06 relaxed the lowest of them and further starts, with the charge +1, 0 or −1. Each charge's lowest state was then solved again, in every functional, with a free spin and a search for lower electronic states. A charge counts only if it stays at the defect. Its periodic images are removed by this study's own solution of Komsa and Pasquarello's model, with a Gaussian charge and a fitted dipole between layers of calculated permittivity, lined up at the far atoms. As a check, HSE06 relaxed each state again in a cell of twice the area, without that search. A layer's band edges are calculated apart, in the same functional on a k-mesh, and lined up by the potential at its inner atoms. They are the bulk material's, and lack a thin layer's confinement, though a monolayer's are those of the lone sheet. A crystal's have r²SCAN's shift from spin–orbit coupling, which nothing else has, and a glass's lie in the tails of its bands. No energy has vibrations or temperature.", "known_errors": "Against 10 measured levels of dangling bonds at Si and SiC under SiO₂, HSE06 was 0.58 eV off on average (28% of the gap). That failed our check, as it did no better between like cases than predicting no change. On Si its +1/0 levels were on average 0.31 eV too low (28%), and its 0/−1 levels 0.13 eV too high (12%). On SiC those of a C adatom over a second-layer C, which may not be the measured centre, were 2.01 eV too high (62%). Against 46 measured levels of main-group defects in bulk crystals, placed in the middle of such stacks' channels, HSE06 gave a value for 43, and was 0.13 eV off on average (7% of the gap). That missed our marks, but beat predicting no change between like cases. Against 24 measured levels of transition metals placed likewise, HSE06 was 0.18 eV off on average (13% of the gap). That passed our check. Against 9 measured levels in insulators, which are less surely assigned, HSE06 gave a value for 7, and was 0.54 eV off on average (8% of the insulator's calculated gap), mostly too low. That missed our marks, but beat predicting no change between like cases. Against 36 measured valence offsets at insulators, HSE06 was 0.73 eV off on average (36% of their size), mostly too low. That missed our marks, but beat predicting no change between like cases. HSE06's isotropic hyperfine couplings were a median of 22% from 9 measured ones. That missed our marks, but beat predicting no change between like cases. A 4×4 k-mesh moved r²SCAN's formation energies of seven defects by up to 0.03 eV (about 1%) in a stack on Si that is 12 Å wide, and a Si vacancy's by 0.18 eV (about 5%) in one of 11 Å. The search for forms had one round unless the method says two, and it can miss a lower one, above all in a glass. After one round, a harder search put some charge over 0.1 eV lower in r²SCAN in 18 of 70 random defects, by 0.55 eV on average (19% of those formation energies) and up to 1.3. After two, a third round did so in 8 of 50 others, by 0.47 eV on average (23% of those formation energies) and up to 1.0. A state with fewer than two unpaired electrons had our DFT code's light search for lower electronic states, and its standard one lowered none of 180 such states. In 139 defects, VASP's r²SCAN levels on the same structures differed by 0.02 eV on average (0.8% of the first layer's HSE06 gap).", "notes": ["In HSE06 these atoms have left their sites in the clean stack, by up to 1.6 Å: in charge −1, Al106. The energies and levels of such a charge include that rearrangement.", "In HSE06's charge 0 and −1 the whole sheet has slid along the film, as only so small a cell allows. That is in its energy.", "In HSE06's charge 0 the H is no atom or hydride, but still a proton on an anion, and each electron beyond charge +1 lies on the stack's own atoms beside it.", "In HSE06's charge 0 and −1 the atoms that have moved or rebonded reach nearly or right across the cell, so that form may need its own periodic images. ", "The defect may have further levels in its own layer's wider gap, since a charge whose orbital lies in the bands of monolayer WSe₂ can't be kept on it here.", "In charge +1 it lies 2.3 Å into the amorphous Al₂O₃ from interface 1, monolayer WSe₂ under amorphous Al₂O₃.", "At a level outside the gap of monolayer WSe₂, one of the two charges would in time give its carrier to those bands. It stays at the defect here, since this thin cell's gap is wider or its own atoms hold it."], "conventions": "Edges, levels and orbitals count from each functional's own valence edge of monolayer WSe₂, where that layer comes nearest to the defect. A formation energy has the Fermi level there, and exchanges atoms with H₂ molecules. Atoms keep their numbers in the clean stack. The near atoms' places count from the defect's centre, with z across the layers. Each is at its periodic image nearest that, so a bond may cross the cell's edge. An IAO charge is an atom's charge in our DFT code's intrinsic atomic orbitals. A distortion leaves out any shift of the whole sheet against the film.", "band_edges_eV": {"HSE06": {"monolayer WSe₂": {"valence": 0.0, "conduction": 1.75}, "amorphous Al₂O₃": {"valence": -2.35, "conduction": 3.09}}, "HISS": {"monolayer WSe₂": {"valence": 0.0, "conduction": 1.82}, "amorphous Al₂O₃": {"valence": -2.94, "conduction": 3.57}}, "TASK": {"monolayer WSe₂": {"valence": 0.0, "conduction": 1.49}, "amorphous Al₂O₃": {"valence": -1.82, "conduction": 4.29}}, "r²SCAN": {"monolayer WSe₂": {"valence": 0.0, "conduction": 1.41}, "amorphous Al₂O₃": {"valence": -1.69}}}, "lowest held charges as the Fermi level rises through the gap of monolayer WSe₂": {"HSE06": ["+1", "−1"], "HISS": ["+1", "−1"], "TASK": ["+1", "−1"], "r²SCAN": ["+1", "−1"]}, "charge_transition_levels": [{"charges": "+1/0", "eV": {"HSE06": 2.55, "r²SCAN": 2.16}, "against monolayer WSe₂": {"over the conduction edge": ["HSE06", "HISS", "TASK", "r²SCAN"]}, "in_HSE06": {"both_charges_can_be_the_lowest": false, "mass_weighted_distortion_angstrom_root_u": 12.9, "note": "The two charges differ in their bonds, so the distortion and any relaxation energy include that rebonding, which may have a barrier.", "from the edges of monolayer WSe₂, eV": {"over_valence": 2.55, "under_conduction": -0.8}, "from the edges of amorphous Al₂O₃, eV": {"over_valence": 4.89, "under_conduction": 0.54}, "at the fixed atoms of charge 0": {"vertical_level_eV": 0.95}}}, {"charges": "+1/−1", "eV": {"HISS": 1.68, "TASK": 1.29, "r²SCAN": 1.3}, "against monolayer WSe₂": {"in the gap": ["HSE06", "HISS", "TASK", "r²SCAN"]}, "in_HSE06": {"both_charges_can_be_the_lowest": true, "mass_weighted_distortion_angstrom_root_u": 12.6, "note": "The two charges differ in their bonds, so the distortion and any relaxation energy include that rebonding, which may have a barrier.", "from the edges of monolayer WSe₂, eV": {"under_conduction": 0.16}, "from the edges of amorphous Al₂O₃, eV": {"over_valence": 3.93, "under_conduction": 1.5}}}, {"charges": "0/−1", "eV": {"HSE06": 0.63, "HISS": 0.67, "TASK": -0.2, "r²SCAN": 0.43}, "against monolayer WSe₂": {"in the gap": ["HSE06", "HISS", "r²SCAN"], "under the valence edge": ["TASK"]}, "in_HSE06": {"both_charges_can_be_the_lowest": false, "mass_weighted_distortion_angstrom_root_u": 16.1, "note": "The two charges differ in their bonds, so the distortion and any relaxation energy include that rebonding, which may have a barrier.", "from the edges of monolayer WSe₂, eV": {"over_valence": 0.63, "under_conduction": 1.12}, "from the edges of amorphous Al₂O₃, eV": {"under_conduction": 2.46}}}], "U = E(q+1) + E(q−1) − 2E(q), in eV, by q": {"0": {"HSE06": -1.92, "r²SCAN": -1.73}}, "charge_states": [{"charge": "+1", "formation_energy_eV": {"HSE06": -1.25}, "in_HSE06": {"net_spin_moment_mu_B": 0, "atoms": [{"atom": "H221", "bonds_angstrom": {"O156": 0.981}, "iao_charge": 0.4}, {"atom": "Al106", "bonds_angstrom": {"O147": 1.706, "O184": 1.762, "O116": 1.778, "Se30": 2.508}, "bond_angles_degrees": [89.3, 101.8, 104.0, 108.7, 123.2, 127.8], "iao_charge": 1.2, "iao_charge_in_the_clean_stack": 1.32}, {"atom": "O191", "bonds_angstrom": {"Al78": 1.786, "Al110": 1.855, "Al109": 1.864}, "bond_angles_degrees": [91.7, 110.7, 153.7], "iao_charge": -0.9, "iao_charge_in_the_clean_stack": -0.87}], "new_bonds_angstrom": {"Se30–Al106": 2.51, "Al98–O114": 2.24, "O156–H221": 0.98}, "broken_bonds_angstrom": {"Al106–O191": 2.73}, "largest_move_of_a_host_atom_angstrom": {"within 5 Å": 0.67, "beyond": 0.73}, "included_correction_for_periodic_images_eV": 0.1, "near_atoms_angstrom": {"O191": [0.37, 0.67, -0.48], "Al78": [-0.53, -0.7, -1.18], "O192": [0.38, -1.43, 1.54], "Al110": [0.84, 1.84], "O170": [-1.27, -2.0, -0.37], "Al109": [1.84, 0.35], "O120": [1.01, -1.23, -1.98], "Al105": [2.07, -1.03, 1.13], "O164": [1.57, 0.57, 1.99], "O174": [-0.86, 2.09, 1.39], "O208": [-2.67, 0.23, -0.19], "Al49": [-0.28, -0.29, 2.84], "O151": [2.85, -0.2, -0.24], "O116": [-1.43, -0.01, -2.56], "Al50": [-2.55, -1.3, 0.85], "Al106": [-0.62, 1.54, -2.88], "O184": [1.09, 1.81, -2.57], "O147": [-1.95, 2.35, -2.18], "H221": [-0.36, 4.06, -1.51], "O156": [0.47, 4.5, -1.81], "Se30": [-0.74, 1.78, -5.37]}}, "change of HSE06's formation energy in a cell of twice the area, eV": 0.07, "higher_forms_without_the_electronic_search": {"r²SCAN": [{"eV_higher": 0.61, "net_spin_moment_mu_B": 0, "new_bonds_angstrom": {"Al51–O175": 1.89, "Al78–O182": 1.89, "O191–H221": 0.98}, "broken_bonds_angstrom": {"Al51–O172": 2.42, "Al78–O191": 3.1, "Al105–O198": 2.49}}, {"eV_higher": 0.84, "net_spin_moment_mu_B": 0, "new_bonds_angstrom": {"Al50–O137": 2.06, "Al51–O175": 1.87, "Al78–O182": 1.88, "O170–H221": 0.98}, "broken_bonds_angstrom": {"Al49–O164": 2.66, "Al50–O170": 2.87, "Al51–O172": 2.53, "Al78–O191": 3.17, "Al105–O198": 2.53, "Al108–O137": 2.79}}, {"eV_higher": 0.9, "net_spin_moment_mu_B": 0, "new_bonds_angstrom": {"Al51–O175": 1.87, "Al78–O182": 1.92, "O192–H221": 1.01}, "broken_bonds_angstrom": {"Al51–O172": 2.49, "Al78–O191": 3.11, "Al100–O142": 2.41, "Al105–O198": 2.41}}, {"eV_higher": 1.17, "net_spin_moment_mu_B": 0, "new_bonds_angstrom": {"Se30–Al106": 2.46, "O191–H221": 0.98}, "broken_bonds_angstrom": {"Al106–O191": 2.85}}]}}, {"charge": "0", "formation_energy_eV": {"HSE06": 1.3, "HISS": 1.47, "r²SCAN": 1.27}, "in_HSE06": {"atoms": [{"atom": "H221", "bonds_angstrom": {"O191": 0.976}, "iao_charge": 0.4}, {"atom": "Al78", "bonds_angstrom": {"O170": 1.779, "O116": 1.857, "O120": 1.882, "O182": 2.099}, "bond_angles_degrees": [79.6, 91.3, 93.9, 96.8, 104.8, 170.8], "iao_charge": 0.93, "iao_charge_in_the_clean_stack": 1.33}, {"atom": "Al51", "bonds_angstrom": {"O141": 1.761, "O194": 1.789, "O132": 1.827, "O175": 1.912}, "bond_angles_degrees": [90.2, 94.5, 103.0, 110.6, 112.9, 139.2], "iao_charge": 1.35, "iao_charge_in_the_clean_stack": 1.37}, {"atom": "O172", "bonds_angstrom": {"Al90": 1.723, "Al86": 1.779}, "bond_angles_degrees": [112.7], "iao_charge": -0.92}, {"atom": "O191", "bonds_angstrom": {"H221": 0.976, "Al106": 1.878, "Al110": 1.977, "Al109": 2.119}, "bond_angles_degrees": [83.1, 108.5, 109.1, 113.2, 114.3, 125.8], "iao_charge": -0.74, "iao_charge_in_the_clean_stack": -0.87}], "new_bonds_angstrom": {"Al51–O175": 1.91, "Al78–O182": 2.1, "O191–H221": 0.98}, "broken_bonds_angstrom": {"Al51–O172": 2.37, "Al78–O191": 3.27}, "largest_move_of_a_host_atom_angstrom": {"within 5 Å": 1.43, "beyond": 0.82}, "hirshfeld_spins": {"Al78": 0.39}, "hyperfine_couplings_MHz": [{"atom": "Al78", "isotope": "Al-27", "isotropic": 749.2, "principal_values": [721.0, 722.0, 804.7]}, {"atom": "Se43", "isotope": "Se-77", "isotropic": 256.9, "principal_values": [243.9, 258.1, 268.7]}, {"atom": "O116", "isotope": "O-17", "isotropic": -69.1, "principal_values": [-80.4, -63.6, -63.2]}, {"atom": "O182", "isotope": "O-17", "isotropic": -56.5, "principal_values": [-66.7, -51.5, -51.2]}], "localised_orbitals": [{"eV": 1.27, "spin": "up", "share_on_the_near_atoms": 0.41, "largest_shares": {"Al78": 0.32, "H216": 0.13, "O182": 0.05, "O116": 0.05}}], "included_correction_for_periodic_images_eV": -0.01, "near_atoms_angstrom": {"H221": [0.0, 0.0, 0.0], "O191": [0.37, 0.79, -0.43], "O192": [0.47, -1.28, 1.51], "O170": [-1.09, -1.92, -0.42], "Al106": [-0.45, 1.27, -2.04], "Al110": [0.95, 0.99], "Al105": [2.16, -0.88, 1.2], "O120": [1.15, -1.14, -2.1], "Al109": [0.37, -1.69], "O164": [1.69, 0.72, 1.99], "O208": [-2.7, 0.28, -0.13], "O174": [-0.79, 2.18, 1.43], "Al50": [-2.38, 0.8], "O116": [-1.38, -0.17, -2.49], "Al78": [-0.6, -1.82, -2.13], "Al49": [-0.22, -0.19, 2.87], "O151": [2.89, -0.2, -0.25], "O182": [0.5, -3.6, -1.97], "O194": [3.44, -1.38, 2.31], "O132": [4.99, -1.73, -0.04], "Al51": [4.99, -2.09, 1.75], "O172": [5.73, 0.14, 2.09], "Al86": [5.71, 1.77, 1.39], "O175": [4.31, -3.84, 2.09], "Al90": [6.13, 0.14, 3.77], "O141": [6.6, -2.44, 2.38]}}}, {"charge": "−1", "formation_energy_eV": {"HSE06": 1.93, "HISS": 2.14, "r²SCAN": 1.71}, "in_HSE06": {"net_spin_moment_mu_B": 0, "atoms": [{"atom": "H221", "bonds_angstrom": {"Al106": 1.588, "Al110": 1.718}, "bond_angles_degrees": [129.4], "iao_charge": -0.27}, {"atom": "Al63", "bonds_angstrom": {"O182": 1.695, "O156": 1.786, "O157": 1.827, "O152": 1.854}, "bond_angles_degrees": [98.9, 103.5, 109.3, 110.2, 116.2, 117.5], "iao_charge": 1.35, "iao_charge_in_the_clean_stack": 1.33}, {"atom": "O176", "bonds_angstrom": {"Al74": 1.801, "Al98": 1.954, "Al73": 2.024, "Al106": 2.091}, "bond_angles_degrees": [86.1, 88.3, 89.1, 115.8, 121.5, 148.7]}, {"atom": "Al74", "bonds_angstrom": {"O197": 1.744, "O167": 1.786, "O176": 1.801, "O152": 1.886}, "bond_angles_degrees": [89.1, 89.9, 97.1, 108.4, 124.4, 139.9], "iao_charge": 1.34, "iao_charge_in_the_clean_stack": 1.32}, {"atom": "O200", "bonds_angstrom": {"Al88": 1.693, "Al66": 1.698}, "bond_angles_degrees": [127.8], "iao_charge": -0.93, "iao_charge_in_the_clean_stack": -0.88}, {"atom": "Al106", "bonds_angstrom": {"H221": 1.588, "O147": 1.759, "O156": 1.874, "O184": 1.906, "O176": 2.091}, "iao_charge": 1.24, "iao_charge_in_the_clean_stack": 1.32}, {"atom": "O116", "bonds_angstrom": {"Al78": 1.707, "Al92": 1.726}, "bond_angles_degrees": [107.7], "iao_charge": -0.99, "iao_charge_in_the_clean_stack": -0.92}, {"atom": "O191", "bonds_angstrom": {"Al78": 1.822, "Al109": 1.843, "Al110": 1.88}, "bond_angles_degrees": [91.0, 106.4, 162.4], "iao_charge": -0.92, "iao_charge_in_the_clean_stack": -0.87}], "new_bonds_angstrom": {"Al98–O114": 1.89, "Al106–O156": 1.87, "Al106–O176": 2.09, "Al110–H221": 1.72}, "broken_bonds_angstrom": {"Al63–O176": 2.5, "Al74–O200": 3.05, "Al106–O116": 3.82, "Al106–O191": 2.86}, "largest_move_of_a_host_atom_angstrom": {"within 5 Å": 1.57, "beyond": 0.88}, "included_correction_for_periodic_images_eV": 0.09, "near_atoms_angstrom": {"O191": [0.47, 0.57, -0.42], "Al78": [-0.43, -0.7, -1.36], "O170": [-0.97, -1.99, -0.32], "Al110": [1.92, 0.82], "O192": [0.56, -1.47, 1.69], "Al109": [1.88, 0.49, -1.6], "Al105": [2.16, -0.94, 1.11], "O208": [0.17, -0.14], "O174": [-0.79, 1.95, 1.6], "O164": [1.71, 0.64, 1.94], "O120": [1.17, -1.13, -2.11], "Al50": [-2.35, -1.35, 0.84], "Al49": [-0.18, -0.3, 2.89], "O151": [2.96, -0.2, -0.29], "H221": [0.03, 3.06, -0.13], "O116": [-1.6, -0.45, -2.59], "O184": [1.21, 2.07, -2.3], "Al106": [-0.32, 3.02, -1.68], "Al92": [-2.85, 0.53, -1.92], "O147": [-1.79, 2.15, -2.08], "Al98": [-3.06, 3.13, -1.36], "O182": [1.16, -4.08, -2.12], "O176": [-1.68, 4.48, -1.07], "O152": [-0.29, -4.94, 0.23], "O156": [0.77, 4.53, -1.95], "O197": [-0.64, 4.58, 1.88], "Al66": [-2.83, -3.54, 2.91], "Al74": [-1.62, 5.2, 0.58], "Al63": [0.12, -5.28, -1.55], "O157": [-1.49, -4.85, -2.3], "O167": [-3.22, -5.48, 0.31], "O200": [-2.19, -5.05, 3.33], "Al73": [-3.03, -5.52, -1.57], "Al88": [-3.03, 4.94, 3.62]}}, "higher_forms_without_the_electronic_search": {"HSE06": [{"eV_higher": 0.12, "net_spin_moment_mu_B": 0, "new_bonds_angstrom": {"Al85–O114": 1.93, "Al98–H221": 1.89, "Al106–H221": 1.63}}], "r²SCAN": [{"eV_higher": 0.17, "net_spin_moment_mu_B": 0, "new_bonds_angstrom": {"Al85–O114": 1.94, "Al98–H221": 1.89, "Al106–H221": 1.63}}, {"eV_higher": 0.21, "net_spin_moment_mu_B": 0, "new_bonds_angstrom": {"Al50–H221": 1.67, "Al78–H221": 1.76, "Al97–O170": 1.86, "Al98–O114": 2.07}, "broken_bonds_angstrom": {"Al50–O170": 3.42, "Al63–O176": 2.38, "Al74–O200": 2.92}}, {"eV_higher": 0.26, "net_spin_moment_mu_B": 0, "new_bonds_angstrom": {"Al50–H221": 1.68, "Al78–H221": 1.8, "Al97–O170": 1.85}, "broken_bonds_angstrom": {"Al50–O170": 3.33}}, {"eV_higher": 0.32, "net_spin_moment_mu_B": 0, "new_bonds_angstrom": {"Al98–O114": 2.15, "Al106–H221": 1.67, "Al110–H221": 1.87}, "broken_bonds_angstrom": {"Al74–O200": 2.93}}, {"eV_higher": 0.57, "net_spin_moment_mu_B": 0, "new_bonds_angstrom": {"Al98–H221": 1.92, "Al106–H221": 1.64}, "broken_bonds_angstrom": {"Al92–O147": 3.11, "Al106–O191": 2.68}}, {"eV_higher": 0.71, "net_spin_moment_mu_B": 0, "new_bonds_angstrom": {"Al78–H221": 1.88, "Al96–H221": 1.68, "Al97–H221": 1.69}}, {"eV_higher": 1.24, "net_spin_moment_mu_B": 0, "new_bonds_angstrom": {"Al50–O137": 2.04, "Al98–O114": 2.09, "O170–H221": 0.98}, "broken_bonds_angstrom": {"Al49–O164": 2.58, "Al50–O170": 3.02, "Al63–O176": 2.47, "Al74–O200": 2.71, "Al78–O191": 3.42}}]}}], "agreement_of_the_functionals": {"formation_energies_of_one_sign": "3 of 3"}, "run_times": ["r²SCAN relaxation in our DFT code (220 atoms): 133 s on 16 vCPUs (AMD EPYC).", "search of the defect's forms with the learned potential PET-MAD, 2 runs (221 atoms): 269 to 548 s each on 16 vCPUs (AMD EPYC, Intel Xeon).", "r²SCAN single point with a search for lower states in our DFT code (220 atoms): 331 s on 16 vCPUs (AMD EPYC).", "r²SCAN rough single points on the proposed forms in our DFT code, 7 runs (221 atoms): 114 to 273 s each on 16 vCPUs (AMD EPYC 9755, Intel Xeon 6975P-C).", "r²SCAN relaxation in our DFT code, 36 runs (220 to 221 atoms): 13 to 53 s each on one H100.", "relaxations with a learned potential, and not DFT, 5 runs (221 atoms): 11 to 25 s each on one shared H100.", "r²SCAN single point with a search for lower states in our DFT code, 3 runs (221 atoms): 14 to 20 s each on one H100.", "HSE06 relaxation in our DFT code, 2 runs (220 to 440 atoms): 34 to 50 s each on one H200.", "HSE06 single point with a search for lower states in our DFT code (220 atoms): 45 s on one H200.", "HSE06 relaxation in our DFT code, 8 runs (221 to 441 atoms): 21 to 96 s each on one H100.", "HSE06 single point with a search for lower states in our DFT code, 4 runs (221 atoms): 39 to 42 s each on one H100.", "HISS single point with a search for lower states in our DFT code, 4 runs (220 to 221 atoms): 56 to 72 s each on one H100.", "TASK single point with a search for lower states in our DFT code, 3 runs (221 atoms): 17 to 20 s each on one H100.", "TASK single point with a search for lower states in our DFT code (220 atoms): 304 s on 16 vCPUs (AMD EPYC)."]}